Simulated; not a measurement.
{"formula": "TlSc(SeO4)2", "space_group": "C2/m", "property": "electric field gradients and quadrupole couplings", "method": {"name": "r²SCAN", "program": "our DFT code", "known_error": "In our tests on 74 crystals, 83 quadrupole couplings of various elements lay typically 10% from the measured ones, and within 25% four times in five, though small ones can be far off."}, "notes": ["The gradients are for atoms at rest. Vzz is the tensor's principal value of largest size. A coupling is the size of eQVzz/h, for the isotope's tabulated quadrupole moment Q (Stone, IAEA, INDC(NDS)-0833, 2021). A site's number counts its element's sites in the structure's order.", "Spin–orbit coupling is left out, which can move the gradients at and beside Tl. In our tests it moved some heavy elements' by next to nothing, and Bi's in Bi₂Se₃ by over half.", "We haven't compared a gradient at Tl with measurement, so the known error doesn't cover it.", "The remaining notes are on the crystal's structure and ground state.", "The gap in r²SCAN is typically 20 to 30% too narrow, by our tests."], "caution": "Some of these results are doubtful; see the notes after them.", "values": {"sites": {"Tl": {"Vzz_1e21_V_per_m2": -5.92, "asymmetry": 0.2}, "Sc": {"Vzz_1e21_V_per_m2": -1.14, "asymmetry": 0.88, "Vzz_axis": "towards a neighbouring O", "isotope": "45Sc", "quadrupole_coupling_size_MHz": 6.04, "highest_NQR_line_MHz": 1.19}, "Se": {"Vzz_1e21_V_per_m2": -5.89, "asymmetry": 0.22}, "O1": {"Vzz_1e21_V_per_m2": 17.0, "asymmetry": 0.08, "isotope": "17O", "quadrupole_coupling_size_MHz": 10.5, "highest_NQR_line_MHz": 3.14}, "O2": {"Vzz_1e21_V_per_m2": 18.3, "asymmetry": 0.03, "isotope": "17O", "quadrupole_coupling_size_MHz": 11.4, "highest_NQR_line_MHz": 3.4}, "O3": {"Vzz_1e21_V_per_m2": 16.7, "asymmetry": 0.07, "isotope": "17O", "quadrupole_coupling_size_MHz": 10.3, "highest_NQR_line_MHz": 3.1}}}, "structure": {"cell": {"a": 8.709, "b": 5.572, "c": 8.301, "beta": 94.68}, "sites": [["Tl", "2a", 0, 0, 0], ["Sc", "2c", 0, 0, 0.5], ["Se", "4i", 0.3717, 0, 0.7049], ["O", "4i", 0.2346, 0, 0.5566], ["O", "4i", 0.3119, 0, 0.8841], ["O", "8j", 0.0195, 0.2607, 0.3188]], "relaxed_in": "r²SCAN", "starting_structure": "a calculated one from the Alexandria database"}, "ground_state": {"method": "r²SCAN", "program": "our DFT code", "energy_above_hull_meV_per_atom": 0, "magnetic_order": "none"}, "repeats": [{"of": "a calculation of field gradients", "report": ["Electric field gradients at Sc, by VASP in r²SCAN, for the crystal at rest. Vzz is the tensor's principal value of largest size, in 10²¹ V/m², and η its asymmetry. C_Q is the size of eQVzz/h, for ⁴⁵Sc, which has spin 7/2 and Q = −220 mb. Every atom is held where it was in our DFT code's calculation of the field gradients.", "Sc: Vzz = −1.21 towards a neighbouring O and η = 0.87, so ⁴⁵Sc has C_Q = 6.43 MHz and its highest NQR line at 1.26 MHz.", "Vzz at other sites: Tl −4.17, Se −6.22, O1 +17.1, O2 +18.5, O3 +16.9.", "Spin–orbit coupling is left out, which can move the gradients at and beside Tl.", "In our tests in r²SCAN, gradients of over 10²¹ V/m² differed between the two codes by 2.5% in the median, and by 14% or more at one site in ten.", "The number of sites follows from the structure, which the repeat holds, so it isn't checked."]}], "notes_on_the_results": {"notes": ["Where the asymmetry is near 1, Vzz's sign and axis say little."]}, "run_times": {"this_property": ["Our DFT code, r²SCAN single point with electric field gradients (12 atoms, 196 k-points): 14 s on 4 vCPUs (Intel Xeon)."]}}